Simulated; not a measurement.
{"formula": "HfNb3Ru4", "space_group": "Pmmm", "property": "Mössbauer parameters", "of": {"nucleus": "99Ru"}, "method": {"name": "r²SCAN", "program": "dft", "known_error": "In our tests its isomer shifts missed 11 measured ones by 0.06 mm/s on average, of a range of 1.9."}, "notes": ["The parameters are for atoms at rest. Velocities are for the γ ray of 89.4 keV. The coupling is eQVzz, for the excited level's tabulated quadrupole moment Q of +231 mb (Stone, IAEA, INDC(NDS)-0833, 2021). A site's number counts its element's sites in the structure's order.", "The hyperfine field rests on the calculated magnetic order, leaves out its orbital and dipolar parts, which can be as large, and isn't given as a value. In our tests on two oxides, with parallel spins, it was 0.9 and 2.9 times the measured one.", "The isomer shift is against Ru metal, from the density at the nucleus by a straight line that is fitted to the measured shifts of 11 sites. Four of those are complex ions, which we calculated in salts of our own choice. We haven't compared this nucleus's calculated couplings with measured ones.", "Spin–orbit coupling is left out, which can move the gradients at and beside Hf. In our tests it moved some heavy elements' by next to nothing, and Bi's in Bi₂Se₃ by over half.", "The gradients are those of the magnetic state, whose order, uneven filling of the orbitals or slight distortion can give a site a gradient or an asymmetry that the structure's symmetry forbids.", "The remaining notes are on the crystal's structure and ground state.", "The magnetic orders were compared without spin–orbit coupling, which is strong on Ru, and can change which is lowest.", "r²SCAN can give a metal moments that are too large, or that the real one lacks, and can choose the wrong order."], "structure": {"cell": {"a": 3.158, "b": 4.505, "c": 9.032}, "sites": [["Hf", "1a", 0, 0, 0], ["Nb", "1c", 0, 0, 0.5], ["Nb", "2r", 0, 0.5, 0.2572], ["Ru", "1f", 0.5, 0.5, 0], ["Ru", "1h", 0.5, 0.5, 0.5], ["Ru", "2s", 0.5, 0, 0.2479]], "relaxed_in": "r²SCAN", "starting_structure": "a calculated one from the Alexandria database"}, "values": {"sites": {"Ru1": {"isomer_shift_mm_per_s": -0.06, "quadrupole_coupling_mm_per_s": 0.18, "Vzz_1e21_V_per_m2": 2.34, "asymmetry": 0.11, "Vzz_axis": "along b", "contact_hyperfine_field_T": null}, "Ru2": {"isomer_shift_mm_per_s": 0.07, "quadrupole_coupling_mm_per_s": 0.08, "Vzz_1e21_V_per_m2": 1.05, "asymmetry": 0.79, "Vzz_axis": "along c", "contact_hyperfine_field_T": null}, "Ru3": {"isomer_shift_mm_per_s": -0.01, "quadrupole_coupling_mm_per_s": -0.06, "Vzz_1e21_V_per_m2": -0.83, "asymmetry": 0.44, "Vzz_axis": "along b", "contact_hyperfine_field_T": null}}, "mean_isomer_shift_mm_per_s": 0.0}, "ground_state": {"method": "r²SCAN", "program": "dft", "energy_above_hull_meV_per_atom": 80, "magnetic_order": "ferromagnetic"}, "notes_on_the_results": {"notes": ["At Ru1 the calculation gives a contact hyperfine field of −1.7 T, counted as positive along the crystal's net spin moment.", "At Ru2, a coarser mesh of k-points changes the quadrupole coupling by 0.01 mm/s.", "At Ru2 the calculation gives a contact hyperfine field of +3.2 T, counted as positive along the crystal's net spin moment.", "At Ru3 the calculation gives a contact hyperfine field of −0.4 T, counted as positive along the crystal's net spin moment.", "By Löwdin's projections, Ru1's d orbitals hold 7.36 electrons, and dxy + dx²−y² − (dxz + dyz)/2 − dz² is −0.07, with z along the axis of Vzz; Ru2's d orbitals hold 7.30 electrons, and dxy + dx²−y² − (dxz + dyz)/2 − dz² is 0.00, with z along the axis of Vzz; Ru3's d orbitals hold 7.34 electrons, and dxy + dx²−y² − (dxz + dyz)/2 − dz² is +0.03, with z along the axis of Vzz. These counts move charge from anions to cations, so they compare only between sites with like neighbours, and to about 0.03 electron. A positive imbalance makes Vzz more positive, but uneven p orbitals, which aren't counted, often outweigh it."]}, "run_times": {"this_property": ["r²SCAN single point with electric field gradients, 2 runs (8 atoms, spin-polarised): 71 s (1,400 k-points) and 2.1 min (3,080 k-points) on 16 vCPUs (AMD EPYC).", "r²SCAN single point (8 atoms, 704 k-points, spin-polarised): 71 s on 16 vCPUs (Intel Xeon).", "Together these used 72 vCPU-minutes."]}}